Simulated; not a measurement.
{"formula": "KNaPrTaO5", "space_group": "P4/nmm", "property": "lattice thermal conductivity", "of": {"temperature_K": 300}, "method": {"name": "the phonons' Boltzmann equation with three-phonon, four-phonon and isotope scattering, and wave-like tunnelling between branches, on forces from r²SCAN", "program": "Our DFT code, phono3py 4.13 and FourPhonon 1.3, with our own scripts for the force constants", "known_error": "In our test of r²SCAN near 300 K on 44 crystals that are bonded in three dimensions, it lay typically 13% above single crystals' measured values and 50% above polycrystals', and one in ten was off by a factor of 2."}, "notes": ["The crystal is taken as perfectly ordered, and any mixing of its elements on one kind of site, as in a solid solution, would usually lower the conductivity, and greatly if their masses differ widely.", "The conductivity is a mean over directions, for the perfect lattice as it is at 0 K, whether or not that survives to this temperature.", "The force constants were fitted to the forces in 66 randomly displaced supercells, with Born charges found by perturbation theory in our DFT code with r²SCAN.", "The strongest bonds set the cubic forces' share, which says little of a loosely held atom.", "The carriers' medians are weighted by the heat that each mode carries, and that of the free path needn't be the product of the other two. These medians follow whichever modes still carry the heat, so more scattering can raise them.", "Branches are counted from the lowest at each wavevector.", "The phonons' mesh has 405 wavevectors, and a listed mode's share of the heat is that of all its equivalent wavevectors together. The modes nearest Γ also stand for the longer waves that the mesh misses, so their shares, and those of the lowest frequencies, depend on the mesh.", "Tunnelling between branches is in the conductivity, and is left out of the shares of the heat and of the medians.", "The 4f levels of Pr, which scatter phonons and hold heat in a real crystal, are left out.", "An element's sites are numbered in the order in which the structure lists them.", "Wavevectors q are in the reciprocal axes of the conventional cell.", "Our tests of these vibrations against measurement had no crystal with a partly filled 4f shell in the core.", "The values leave out spin–orbit coupling.", "The remaining notes are on the crystal's structure and ground state.", "Pr is calculated as trivalent, with its 4f electrons held in the core, so their moment and levels are left out. Its PAW file is pslibrary's, regenerated with an added f projector that was set by agreement with VASP.", "Pr's filled 4f level can really lie above the anions' bands, and narrow the gap greatly.", "The gap in r²SCAN is usually too narrow, unless a real 4f level lies inside it.", "The ground state's values with spin–orbit coupling are our DFT code's without it, plus the changes that VASP finds in r²SCAN, since our DFT code can't add it with our PAW files that hold 4f electrons in the core."], "values": {"conductivity_W_per_m_K": 2.7, "conductivity_by_axis_W_per_m_K": {"a": 3.1, "b": 3.1, "c": 2.0}, "isotopically_pure_conductivity_W_per_m_K": 2.7, "conductivity_in_100_nm_grains_W_per_m_K": 2.0, "conductivity_by_axis_within_one_100_nm_grain_W_per_m_K": {"a": 2.4, "b": 2.4, "c": 1.4}, "frequency_below_which_heat_is_carried_in_100_nm_grains_cm-1": {"50%": 55, "90%": 353}, "percent_of_heat_by_the_lowest_three_branches_in_100_nm_grains": 56, "lattice_thermal_diffusivity_mm2_per_s": 1.2, "isochoric_heat_capacity_MJ_per_m3_K": 2.2, "heat_carriers": {"median_free_path_nm": 28, "median_speed_km_per_s": 2.3, "median_lifetime_ps": 11, "percent_of_heat_capacity_that_carries_half_the_heat": 0.63}, "frequency_below_which_heat_is_carried_cm-1": {"50%": 46, "90%": 268}, "percent_of_heat_by_frequency_cm-1": {"0 to 50": 58, "50 to 100": 19, "100 to 150": 6, "150 to 200": 3, "200 to 250": 3, "250 to 300": 1, "300 to 350": 2, "350 to 400": 2, "400 to 450": 1, "over 450": 4}, "percent_of_heat_by_branch": {"1": 21, "2": 25, "3": 22, "4": 1, "5": 6, "6": 3, "7 to 54": 23}, "modes_that_carry_the_most_heat": [{"branch": 3, "at": "q = (1/9, 0, 0)", "equivalent_wavevectors": 4, "frequency_cm-1": 36, "speed_km_per_s": 5.5, "lifetime_ps": 23, "percent_of_heat": 7.0}, {"branch": 3, "at": "q = (1/9, 0, 1/5)", "equivalent_wavevectors": 8, "frequency_cm-1": 47, "speed_km_per_s": 4.2, "lifetime_ps": 11, "percent_of_heat": 4.3}, {"branch": 2, "at": "q = (1/9, 0, 0)", "equivalent_wavevectors": 4, "frequency_cm-1": 16, "speed_km_per_s": 2.4, "lifetime_ps": 64, "percent_of_heat": 3.9}, {"branch": 1, "at": "q = (1/9, 0, 0)", "equivalent_wavevectors": 4, "frequency_cm-1": 14, "speed_km_per_s": 2.2, "lifetime_ps": 62, "percent_of_heat": 3.2}, {"branch": 1, "at": "q = (1/9, 0, 1/5)", "equivalent_wavevectors": 8, "frequency_cm-1": 24, "speed_km_per_s": 2.3, "lifetime_ps": 28, "percent_of_heat": 3.0}, {"branch": 3, "at": "q = (1/9, 1/9, 0)", "equivalent_wavevectors": 4, "frequency_cm-1": 45, "speed_km_per_s": 4.7, "lifetime_ps": 14, "percent_of_heat": 2.9}, {"branch": 2, "at": "q = (1/9, 0, 1/5)", "equivalent_wavevectors": 8, "frequency_cm-1": 30, "speed_km_per_s": 2.7, "lifetime_ps": 19, "percent_of_heat": 2.9}, {"branch": 3, "at": "q = (0, 0, 1/5)", "equivalent_wavevectors": 2, "frequency_cm-1": 37, "speed_km_per_s": 4.3, "lifetime_ps": 21, "percent_of_heat": 2.7}], "heat_capacity_weighted_anharmonic_linewidth_percent_of_frequency": 3.9, "cubic_forces_at_classical_thermal_displacements_percent_of_harmonic": 16, "four_phonon_percent_of_heat_carrying_phonons_scattering": 12, "tunnelling_percent_of_conductivity": 12}, "structure": {"origin_choice": 2, "cell": {"a": 5.771, "c": 8.261}, "sites": [["K", "2a", 0.75, 0.25, 0], ["Na", "2c", 0.25, 0.25, 0.2406], ["Pr", "2b", 0.75, 0.25, 0.5], ["Ta", "2c", 0.25, 0.25, 0.7447], ["O", "2c", 0.25, 0.25, 0.9672], ["O", "8j", 0.0209, 0.0209, 0.6745]], "relaxed_in": "r²SCAN", "starting_structure": "a calculated one from the Materials Project"}, "ground_state": {"method": "r²SCAN", "program": "our DFT code", "energy_above_hull_meV_per_atom": 0, "magnetic_order_without_4f_moments": "none"}, "notes_on_the_results": {"notes": ["The conductivity would be 17% higher without four-phonon scattering, and unchanged in the relaxation-time approximation.", "Our own correction for the longest sound waves, which phono3py's mesh samples poorly, gives 14% of the conductivity.", "The grains' walls are taken to scatter every phonon. The conductivity in grains includes 0.33 W/(m K) of tunnelling, which was calculated again with the walls' scattering added to the modes' widths. The values by axis within one grain include tunnelling.", "Tunnelling isn't calculated again for the mean values without four-phonon scattering and with one isotope of each element, but is held at 0.33 W/(m K).", "By the fitted force constants, the lowest optical mode at Γ is 67 cm⁻¹, moving the atoms mostly along c, with 90% of its kinetic energy on K; and the lowest mode of the waves that double the cell, at M, is 36 cm⁻¹, moving the atoms mostly along c, with 61% of its kinetic energy on K, 17% on O (12% on O2) and 12% on Ta. Under 40 cm⁻¹ the fit can be off by tens of cm⁻¹, and can hide a weak instability. A mode can be low because its atoms are heavy, so these shares needn't show which atom is held most loosely.", "A separate calculation of its harmonic spectrum, by frozen waves, found no imaginary mode at its own wavevectors."]}, "run_times": {"this_property": ["Drawing of randomly displaced supercells: 1 s on 4 vCPUs (AMD EPYC).", "Our DFT code, r²SCAN single point, 70 runs: from 7 s (72 atoms, 4 k-points) to 31 s (90 atoms, 6 k-points) on 16 vCPUs (AMD EPYC), summing to 19 min.", "Our DFT code, r²SCAN DFPT permittivity and Born charges with their ground state (18 atoms, 36 k-points): 51 s on 16 vCPUs (AMD EPYC).", "phono3py and FourPhonon, phonon Boltzmann transport with three-phonon scattering and randomly sampled four-phonon processes, after a fit of force constants to given forces (18 atoms, 405 three-phonon q-points): 3.4 min on 16 vCPUs (AMD EPYC).", "Together these used 6.2 vCPU-hours."]}}